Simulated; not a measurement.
{"formula": "MnPdTeO6", "space_group": "P-31c", "property": "dielectric response", "method": {"name": "r²SCAN+U (U = 1.7 eV on Mn) finite displacements for the vibrations and the Born charges, by forces and Berry phases, and HSE06 perturbation theory for the electronic permittivity, at 0 K, in its magnetic order and averaged over that order's domains", "program": "dft", "known_error": "In our tests of this method on magnetic insulators in which HSE06 gave a value, most of them with a U, the electronic permittivity was typically 5% from the measured one (12 crystals, whose mean errors reached 10%), and the static one typically 7% (15, many measured at room temperature, whose mean errors reached 21%)."}, "notes": ["Perturbation theory here doesn't take r²SCAN with spin, so the electronic permittivity is HSE06's, on the same structure.", "The indices and the reflectance, at normal incidence, hold well below the gap and above the vibrations, and the polarisability is by Clausius and Mossotti's relation. A single permittivity is a mean over directions, and the single index and the reflectance follow from the mean electronic permittivity. The principal indices are listed lowest first, and the birefringence is their spread.", "Tensors have x along a and y in the plane of a and b, and a Born tensor is that of the atom at its site's listed position, with a row for each direction of the field.", "The listed frequencies are harmonic, at Γ and transverse, with each degenerate set given once. Stability away from Γ wasn't calculated.", "The values leave out spin–orbit coupling.", "The remaining notes are on the crystal's structure and ground state.", "In our tests on oxides of divalent Mn or Ni, the gap in r²SCAN with a U was mostly too narrow, by up to 1.8 eV.", "r²SCAN+U can choose the wrong magnetic order, or give one to a crystal that really has none."], "caution": "The crystal's structure or ground state is in some doubt; see the notes after the results.", "structure": {"cell": {"a": 5.121, "c": 9.242}, "sites": [["Mn", "2b", 0, 0, 0], ["Pd", "2c", "1/3", "2/3", 0.25], ["Te", "2d", "2/3", "1/3", 0.25], ["O", "12i", 0.0089, 0.3587, 0.6347]], "relaxed_in": "r²SCAN+U (U = 1.7 eV on Mn)", "starting_structure": "a calculated one from the Alexandria database"}, "values": {"static_permittivity": 11.8, "electronic_permittivity": 5.51, "ionic_permittivity": 6.27, "refractive_index": 2.35, "principal_refractive_indices": [2.059, 2.478, 2.478], "birefringence": 0.42, "reflectance_below_the_gap": 0.162, "electronic_polarisability_Å3_per_formula_unit": 15.0, "static_permittivity_tensor": [[13.0, 0, 0], [0, 13.0, 0], [0, 0, 9.37]], "electronic_permittivity_tensor": [[6.14, 0, 0], [0, 6.14, 0], [0, 0, 4.24]], "born_charges_e": [{"site": "Mn", "mean": 2.95, "tensor": [[2.78, 0.05, 0], [-0.05, 2.78, 0], [0, 0, 3.31]]}, {"site": "Pd", "mean": 2.68, "tensor": [[3.26, 0, 0], [0, 3.26, 0], [0, 0, 1.52]]}, {"site": "Te", "mean": 4.9, "tensor": [[6.12, 0, 0], [0, 6.12, 0], [0, 0, 2.44]]}, {"site": "O", "mean": -1.75, "tensor": [[-2.63, -0.68, 0.41], [-0.09, -1.43, -0.32], [0.5, -0.29, -1.21]]}], "infrared_active_frequencies_cm-1": [155, 165, 178, 202, 233, 265, 318, 344, 517, 553, 562, 587, 605, 656], "permittivity_that_each_adds": [0.03, 1.32, 1.49, 0.06, 0.07, 0.04, 0.71, 0.11, 1.96, 0.01, 0.01, 0.1, 0.28, 0.09], "other_optical_frequencies_cm-1": [75, 122, 186, 216, 271, 283, 321, 355, 367, 376, 520, 539, 549, 560, 568, 586, 643, 646, 649, 662], "highest_polar_longitudinal_frequency_cm-1": 687}, "ground_state": {"method": "r²SCAN+U", "program": "dft", "energy_above_hull_meV_per_atom": 0, "magnetic_order": "antiferromagnetic"}, "notes_on_the_results": {"notes": ["Of the 6.27 that the ions add to the mean permittivity, 1.96 comes from the vibration at 517 cm⁻¹ (kinetic energy 81% O and 17% Pd), 1.49 from that at 178 cm⁻¹ (85% Mn) and 1.32 from that at 165 cm⁻¹ (58% Mn, 20% Pd and 20% O). The polar vibrations' mean frequency, weighted by what each adds and taken over inverse squares, is 232 cm⁻¹.", "The lowest optical vibration's kinetic energy is 39% Te, 34% Pd and 27% O, and the highest one's 79% O and 13% Pd.", "The structure's symmetry forbids piezoelectricity.", "For comparison, the crystal was relaxed again and calculated wholly in PBEsol, with a U of 3.9 eV on Mn. Its volume there is 0.2% larger. Its gap on the k-mesh is then 1.59 eV. That gives a mean electronic permittivity of 6.68 and a static one of 13.1, with the lowest vibration at 72 cm⁻¹. That relaxation, and any run in PBEsol with phonons or Berry phases, count in this record's times, but not in its values.", "The remaining notes are on the crystal's structure and ground state.", "A non-collinear magnetic order, of which none was calculated, is likely to be lower."]}, "run_times": {"this_property": ["r²SCAN+U finite-difference Γ-point phonons with their ground state (72 atoms, 3×3×3 k-mesh, spin-polarised): 2.0 h on 16 vCPUs (Intel Xeon).", "r²SCAN+U single point with Berry-phase polarisation, 55 runs (72 atoms, 36 k-points, spin-polarised): 73 s to 4.1 min each on 16 vCPUs, summing to 2.0 h.", "HSE06 single point (72 atoms, 6 k-points, spin-polarised): 2.6 min on 16 vCPUs (AMD EPYC).", "HSE06 DFPT permittivity and Born charges with their ground state (72 atoms, 6 k-points, further k-points of its own for the field's response, spin-polarised): 69 min on 32 vCPUs (Intel Xeon).", "PBEsol+U single point, 2 runs (72 atoms, spin-polarised): 31 s (16 k-points) and 61 s (60 k-points) on 16 vCPUs (AMD EPYC).", "PBEsol+U relaxation (72 atoms, 16 k-points, spin-polarised, 5 steps): 52 s on 16 vCPUs (AMD EPYC).", "PBEsol+U single point with band energies, 3 runs (72 atoms, 60 k-points, spin-polarised): from 71 s (bands at 10 k-points) to 1.9 min (bands at 25 k-points) on 16 vCPUs (AMD EPYC), summing to 4.8 min.", "PBEsol+U DFPT Γ-point phonons, permittivity and Born charges with their ground state (72 atoms, 3×3×3 k-mesh, further k-points of its own for the field's response, spin-polarised): 71 min on 16 vCPUs (Intel Xeon).", "Together these used 122 vCPU-hours."]}}